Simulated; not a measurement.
{"formula": "In12Ga6Bi", "space_group": "P-1", "property": "orbital make-up of the electronic states", "method": {"name": "r²SCAN, with Löwdin's projections of the states", "program": "our DFT code", "known_error": "In our tests on 61 crystals, our DFT code and VASP agreed within 0.05 eV on a centre and 1 point on a share nine times in ten, but another choice of orbitals often changes a share by 10 to 60% of itself, and typically moves a centre by 0.1 eV, or by 0.3 for an early metal's d and 0.7 for a metal's p."}, "notes": ["Our DFT code projects the states on free atoms' orbitals, made orthogonal by Löwdin's method, and our own script averages over energy, so counts and shares are approximate.", "A shell's centre is the mean energy of the middle 80% of its filled states, over all its element's atoms, and its marks are the means around their 10% and 90% points. Its count includes its share of the bonds, so a formally empty shell has one too.", "Energies are from the Fermi level, and states are counted down to −17 eV. A shell may have gaps between its marks, so its centre is a mean and needn't be a level. Weight in a distant band can pull a mark far out, and the centre too.", "Densities of states are of both spins, and are converged to about 5%, except beside narrow peaks and in dips. Those at the Fermi level are averaged over about 0.1 eV, so beside a steep edge they take in its tail.", "The rest of the states lies in shells that aren't named, such as most elements' outer s, or in no orbital, as between the atoms.", "These states are calculated without spin–orbit coupling, which would split Bi 6p and In 5p."], "caution": "The crystal's structure or ground state is in some doubt; see the notes after the results.", "values": {"filled_shells": {"In 5s": {"electrons_per_atom": 1.2, "centre_eV": -4.87, "lower_mark_eV": -8.6, "upper_mark_eV": -1.2}, "In 5p": {"electrons_per_atom": 1.7, "centre_eV": -3.5, "lower_mark_eV": null, "upper_mark_eV": -0.6}, "Ga 4s": {"electrons_per_atom": 1.2, "centre_eV": -6.0, "lower_mark_eV": -9.3, "upper_mark_eV": -1.7}, "Ga 4p": {"electrons_per_atom": 2.0, "centre_eV": -3.49, "lower_mark_eV": null, "upper_mark_eV": -0.6}, "Bi 6s": {"electrons_per_atom": 1.7, "centre_eV": -10.73, "lower_mark_eV": -11.5, "upper_mark_eV": -4.7}, "Bi 6p": {"electrons_per_atom": 3.1, "centre_eV": -2.66, "lower_mark_eV": -6.2, "upper_mark_eV": -0.6}}, "states_at_the_fermi_level_per_eV_per_atom": 0.4, "mean_states_per_eV_per_atom_in_ranges_from_the_fermi_level": {"−1.5 to 0 eV": 0.44, "−0.3 to 0 eV": 0.39, "0 to 0.3 eV": 0.38, "0 to 1.5 eV": 0.41}, "shares_at_the_fermi_level_percent": {"In 5p": 45, "Ga 4p": 22, "In 5s": 18, "Ga 4s": 7, "Bi 6p": 6, "Bi 6s": 1, "the rest": 2}, "states_at_the_fermi_level_per_eV_per_atom_of_its_element": {"In 5s": 0.11, "In 5p": 0.29, "Ga 4s": 0.089, "Ga 4p": 0.28, "Bi 6s": 0.048, "Bi 6p": 0.45}}, "structure": {"cell": {"a": 6.79, "b": 7.297, "c": 9.867, "alpha": 92.38, "beta": 100.61, "gamma": 91.49}, "sites": [["In", "2i", -0.0209, 0.8741, 0.3092], ["In", "2i", 0.1996, 0.4028, 0.0784], ["In", "2i", 0.1657, 0.7676, 0.6155], ["In", "2i", 0.2369, 0.4579, 0.3993], ["In", "2i", 0.3991, 1.0381, 0.2428], ["In", "2i", 0.6226, 0.2197, 0.0429], ["Ga", "2i", 0.1405, 0.481, 0.794], ["Ga", "2i", 0.4785, 0.3493, 0.7658], ["Ga", "2i", 0.4959, 0.8056, 0.4772], ["Bi", "1a", 0, 0, 0]], "relaxed_in": "r²SCAN", "starting_structure": "a calculated one from the Alexandria database"}, "ground_state": {"method": "r²SCAN", "program": "our DFT code", "energy_above_hull_meV_per_atom": 63, "magnetic_order": "none"}, "notes_on_the_results": {"notes": ["Part of In 5p lies far down, among the s bands, which pull its lower mark down to −8.5 eV, so that isn't given as a value.", "Part of Ga 4p lies far down, among the s bands, which pull its lower mark down to −7.8 eV, so that isn't given as a value.", "Within 1.5 eV of the Fermi level the density of states, per eV and atom and averaged over about 0.1 eV, is highest (0.49) at −0.95 eV. Within 1.5 eV of the Fermi level it is lowest (0.37) at +0.10 eV.", "The remaining notes are on the crystal's structure and ground state.", "The crystal's relaxation moved far from the starting structure."]}, "run_times": {"this_property": ["Our DFT code, r²SCAN single point with density of states (19 atoms, 120 k-points, 630-point k-mesh for the density of states): 4.1 min on 16 vCPUs (Intel Xeon)."]}}